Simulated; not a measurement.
{"formula": "HgCd3S4", "space_group": "Pmn2_1", "property": "Bader charges", "method": {"name": "r²SCAN+rVV10, with Bader's analysis of the density", "program": "our DFT code", "known_error": "In our tests on over 100 crystals, our DFT code's and VASP's mean charges of an element differed by 0.01 e in the median, and by about 0.3 e at most, in perchlorates, where our DFT code's match a calculation with all the electrons."}, "notes": ["A Bader charge is not an oxidation state: in a salt it's usually smaller, and in an alloy it also counts how the atoms share the space.", "Our own script averages the atoms' charges, and gives any maximum of the density on a bond between two like atoms of a non-metal or metalloid to those atoms.", "The values leave out spin–orbit coupling.", "The remaining notes are on the crystal's structure and ground state.", "Without spin–orbit coupling, a narrow gap in r²SCAN+rVV10 of a compound of Sb, Te, Hg or Tl can be too wide as well as too narrow."], "structure": {"cell": {"a": 8.297, "b": 7.186, "c": 6.758}, "sites": [["Hg", "2a", 0, 0.1666, 0], ["Cd", "2a", 0, 0.8337, 0.4994], ["Cd", "4b", 0.2501, 0.3333, 0.4993], ["S", "2a", 0, 0.1667, 0.3787], ["S", "2a", 0, 0.8311, 0.8747], ["S", "4b", 0.2483, 0.6657, 0.3747]], "relaxed_in": "r²SCAN+rVV10", "starting_structure": "a calculated one from the Alexandria database"}, "values": {"mean_charges_e": {"Hg": 0.6, "Cd": 0.94, "S": -0.85}, "mean_basin_volumes_Å3": {"Hg": 25.1, "Cd": 20.5, "S": 28.7}}, "ground_state": {"method": "r²SCAN+rVV10", "program": "our DFT code", "energy_above_hull_meV_per_atom": 13, "magnetic_order": "none"}, "run_times": {"this_property": ["Our DFT code, r²SCAN+rVV10 single point with Bader charges (16 atoms, 96 k-points): 19 s on 16 vCPUs (AMD EPYC)."]}}